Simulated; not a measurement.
{"formula": "GdRh3B", "space_group": "Pm-3m", "property": "relaxed structure and formation energy", "method": {"name": "r²SCAN", "program": "dft", "known_error": "On alloys and other crystals with few anions or none in our tests, it missed measured formation enthalpies by 0.05 eV per atom and volumes by 1.5% on average. Its competing phases and elements may have used one too. Put on one zero, their energies agreed within 0.13 meV per atom in nine of ten, but about one magnetic run in fifty ended in another state."}, "notes": ["A learned potential took the relaxation's first steps, and DFT finished it. No distortion of lower symmetry was looked for, except any that an order of spins or orbitals brings, so the crystal may be unstable against one.", "The hull is built from a list of measured and predicted phases of these elements, in the same method. Most of those were relaxed by a learned potential and then loosely by DFT, which in a few left the potential's cell as it was.", "In our tests the cohesive energies of 22 transition metals missed by 0.4 eV per atom on average, and a compound carries its elements' errors in proportion.", "The states at the Fermi level are averaged over about 0.1 eV.", "The formation energy is relative to ferromagnetic hcp Gd, fcc Rh and α-rhombohedral B.", "Our list of phases has no other structure of this formula, so none was compared.", "r²SCAN can choose the wrong magnetic order in a metal."], "values": {"formation_energy_eV_per_atom": -0.792, "energy_above_hull_meV_per_atom": 0, "cohesive_energy_eV_per_atom": 6.1, "band_gap_eV": 0.0, "states_at_fermi_level_per_eV_per_atom": 0.44, "unenhanced_sommerfeld_coefficient_mJ_per_K2_per_mol_of_atoms": 1.04, "density_g_per_cm3": 10.74, "volume_Å3_per_atom": 14.74, "magnetic_order": "ferromagnetic", "kind_of_order_is_decided_in_this_method": true, "net_moment_μB_per_formula_unit": 6.33, "dimensions_of_bonding": 3, "is_polar": false, "nearest_neighbours_Å": {"Rh–B": 2.1, "Gd–Rh": 2.96}, "neighbours": {"Gd": "12 Rh at 2.96 Å [cuboctahedron]", "Rh": "2 B at 2.10 Å (180° apart), 4 Gd at 2.96 Å and 8 Rh at 2.96 Å", "B": "6 Rh at 2.10 Å [BRh₆ octahedron]"}, "lowest_mixture_of_other_formulas": [{"formula": "Gd3Rh9B2", "space_group": "P-3m1", "share_of_atoms": 0.7, "formation_energy_eV_per_atom": -0.737, "structure_is_by_analogy": true}, {"formula": "GdRh3B2", "space_group": "P6/mmm", "share_of_atoms": 0.3, "formation_energy_eV_per_atom": -0.748, "structure_is_from": "the Materials Project"}], "energy_above_that_mixture_meV_per_atom": -51}, "measured": ["Measured at an unlisted temperature: a = 4.183 Å (Journal of Magnetism and Magnetic Materials 47, 561, 1985; COD 1511167). The relaxed volume is 0.7% larger.", "The measured effective moment of the f ion is 7.88 μB, from a Curie–Weiss fit, on a polycrystal (Joshi et al., arXiv:0909.0460, 2009).", "The measured hardness is 6.8 GPa, by microindentation, on an arc-melted sample (Shishido et al., 2006).", "The measured resistivity is about 90 μΩ cm, at room temperature, on a polycrystal (Joshi et al., arXiv:0909.0460, 2009).", "Measured: band gap 0 eV (metallic, no gap).", "Measured: saturation moment per atom 1.374 μB (cubic perovskite, ceramic, 2 K, isothermal magnetisation).", "Measured: saturation moment per atom 1.384 μB (cubic perovskite, powder, in a saturating field, SQUID magnetometry).", "Measured: volume 14.64 Å³/atom (diffraction)."], "structure": {"cell": {"a": 4.193}, "sites": [["Gd", "1a", 0, 0, 0], ["Rh", "3c", 0, 0.5, 0.5], ["B", "1b", 0.5, 0.5, 0.5]], "relaxed_in": "r²SCAN", "before_relaxation": {"source": "a measured one from the Crystallography Open Database", "space_group": "Pm-3m", "cell": {"a": 4.183}, "sites": [["Gd", "1a", 0, 0, 0], ["Rh", "3c", 0, 0.5, 0.5], ["B", "1b", 0.5, 0.5, 0.5]]}}, "notes_on_the_results": {"notes": ["The relaxed crystal is itself among the listed phases, one from the Materials Project, and the Materials Project or the COD lists a sample in its space group."]}, "run_times": {"relaxation_and_ground_state": ["r²SCAN single point, 9 runs (spin-polarised): from 5 s (5 atoms, 686 k-points, light settings) to 18 s (10 atoms, 432 k-points, light settings) on 4 vCPUs (AMD EPYC), summing to 86 s.", "r²SCAN single point (20 atoms, 216 k-points, spin-polarised, light settings): 21 s on 16 vCPUs (AMD EPYC).", "r²SCAN relaxation (5 atoms, 500 k-points, spin-polarised, 4 steps): 8 s on 4 vCPUs (AMD EPYC).", "r²SCAN single point with band energies (5 atoms, 1,458 k-points, bands at 118 k-points, spin-polarised): 12 s on 4 vCPUs (AMD EPYC).", "Together these used 13 vCPU-minutes."]}}